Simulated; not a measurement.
{"series": "The ions of MCl2(CO)3, in the gas", "what_changes": "the central atom, M", "about": "These values are gathered from the members' own records, and the series may have further members that aren't given here. A pair of members is compared in the methods that have both. The methods disagree on it if two put it in opposite orders, each by more than any stated margin, and it's otherwise too close to tell if one is within that margin. Signs are counted likewise. A percentage is null where the mean size is within the margin. Agreement between methods doesn't show that they're right.", "quantities": [{"quantity": "the vertical ionisation energy, in eV", "methods_and_checks": ["Single points in PySCF, in a triple-zeta basis with diffuse functions (quadruple zeta for CCSD(T)), on ωB97X-D3(BJ) structures, with a shared spin–orbit shift and, unless the value is vertical, zero-point energy. A member may never have been made. The check that follows covers only the members that are marked as within it. On 24 measured vertical ionisation energies of transition metals' compounds (d⁰ and d¹⁰ halides and oxides, metallocenes and two carbonyls), ωB97M-V is off by a mean of 0.22 eV (2.3%), which passes the limit of 5% that was set beforehand, as do its trends."], "members": [{"member": "MoCl2(CO)3", "note": "The methods disagree on the spin of MoCl2(CO)3: the triplet is lower in ωB97M-V, by up to 0.08 eV. The relaxed MoCl2(CO)3 is taken as the singlet in every method.", "ωB97M-V": 8.77, "PBE0-D3(BJ)": 8.81, "r²SCAN-D4": 8.75, "B2GP-PLYP-D3(BJ)": 8.84}, {"member": "FeCl2(CO)3", "note": "The methods disagree on the spin of FeCl2(CO)3: the triplet is lower in r²SCAN-D4, by up to 0.37 eV. The relaxed FeCl2(CO)3 is taken as the quintet in every method. The methods disagree on the spin of FeCl2(CO)3: the singlet is lower in r²SCAN-D4, by up to 0.57 eV. The relaxed FeCl2(CO)3 is taken as the quintet in every method.", "ωB97M-V": 9.21, "PBE0-D3(BJ)": 8.94, "r²SCAN-D4": 8.71, "B2GP-PLYP-D3(BJ)": 9.03}, {"member": "RuCl2(CO)3", "ωB97M-V": 9.77, "PBE0-D3(BJ)": 9.6, "r²SCAN-D4": 9.47, "B2GP-PLYP-D3(BJ)": 9.66}], "agreement": {"margin": 0.05, "all methods": {"on_each_member's_sign": {"agree": 3, "disagree": 0}, "on_each_pair's_order": {"agree": 2, "disagree": 0, "too_close_to_tell": 1}}, "PBE0-D3(BJ) against ωB97M-V": {"on_each_member's_sign": {"agree": 3, "disagree": 0}, "on_each_pair's_order": {"agree": 3, "disagree": 0}, "mean_difference": -0.133, "mean_absolute_difference_as_percent_of_the_mean_size": 1.7, "mean_absolute_difference_in_changes_between_members_as_percent_of_their_mean_size": 31.0}, "r²SCAN-D4 against ωB97M-V": {"on_each_member's_sign": {"agree": 3, "disagree": 0}, "on_each_pair's_order": {"agree": 2, "disagree": 0, "too_close_to_tell": 1}, "mean_difference": -0.273, "mean_absolute_difference_as_percent_of_the_mean_size": 3.0, "mean_absolute_difference_in_changes_between_members_as_percent_of_their_mean_size": 48.0}, "B2GP-PLYP-D3(BJ) against ωB97M-V": {"on_each_member's_sign": {"agree": 3, "disagree": 0}, "on_each_pair's_order": {"agree": 3, "disagree": 0}, "mean_difference": -0.0733, "mean_absolute_difference_as_percent_of_the_mean_size": 1.3, "mean_absolute_difference_in_changes_between_members_as_percent_of_their_mean_size": 25.0}}}, {"quantity": "the adiabatic ionisation energy, in eV", "methods_and_checks": ["Single points in PySCF, in a triple-zeta basis with diffuse functions (quadruple zeta for CCSD(T)), on ωB97X-D3(BJ) structures, with a shared spin–orbit shift and, unless the value is vertical, zero-point energy. A member may never have been made. Each ion has the lowest form that any start reached. Other isomers weren't searched for, and may lie lower. The check that follows covers only the members that are marked as within it. On 23 measured adiabatic ionisation energies of transition metals' compounds (small oxides, carbonyls, Cp compounds and three monofluorides), ωB97M-V is off by a mean of 0.22 eV (2.9%), which passes the limit of 5% that was set beforehand, as do its trends."], "members": [{"member": "MoCl2(CO)3", "note": "The methods disagree on the spin of MoCl2(CO)3: the triplet is lower in ωB97M-V, by up to 0.08 eV. The relaxed MoCl2(CO)3 is taken as the singlet in every method.", "ωB97M-V": 8.02, "PBE0-D3(BJ)": 8.35, "r²SCAN-D4": 8.45, "B2GP-PLYP-D3(BJ)": 8.29}, {"member": "FeCl2(CO)3", "note": "The methods disagree on the spin of FeCl2(CO)3: the triplet is lower in r²SCAN-D4, by up to 0.37 eV. The relaxed FeCl2(CO)3 is taken as the quintet in every method. The methods disagree on the spin of FeCl2(CO)3: the singlet is lower in r²SCAN-D4, by up to 0.57 eV. The relaxed FeCl2(CO)3 is taken as the quintet in every method. Its own record has more doubts.", "ωB97M-V": 8.87, "PBE0-D3(BJ)": 8.64, "r²SCAN-D4": 8.41, "B2GP-PLYP-D3(BJ)": 8.71}, {"member": "RuCl2(CO)3", "ωB97M-V": 9.28, "PBE0-D3(BJ)": 9.31, "r²SCAN-D4": 9.34, "B2GP-PLYP-D3(BJ)": 9.44}], "agreement": {"margin": 0.05, "all methods": {"on_each_member's_sign": {"agree": 3, "disagree": 0}, "on_each_pair's_order": {"agree": 2, "disagree": 0, "too_close_to_tell": 1}}, "PBE0-D3(BJ) against ωB97M-V": {"on_each_member's_sign": {"agree": 3, "disagree": 0}, "on_each_pair's_order": {"agree": 3, "disagree": 0}, "mean_difference": 0.0433, "mean_absolute_difference_as_percent_of_the_mean_size": 2.3, "mean_absolute_difference_in_changes_between_members_as_percent_of_their_mean_size": 44.4}, "r²SCAN-D4 against ωB97M-V": {"on_each_member's_sign": {"agree": 3, "disagree": 0}, "on_each_pair's_order": {"agree": 2, "disagree": 0, "too_close_to_tell": 1}, "mean_difference": 0.01, "mean_absolute_difference_as_percent_of_the_mean_size": 3.6, "mean_absolute_difference_in_changes_between_members_as_percent_of_their_mean_size": 70.6}, "B2GP-PLYP-D3(BJ) against ωB97M-V": {"on_each_member's_sign": {"agree": 3, "disagree": 0}, "on_each_pair's_order": {"agree": 3, "disagree": 0}, "mean_difference": 0.09, "mean_absolute_difference_as_percent_of_the_mean_size": 2.3, "mean_absolute_difference_in_changes_between_members_as_percent_of_their_mean_size": 34.1}}}, {"quantity": "the adiabatic electron affinity, in eV", "methods_and_checks": ["Single points in PySCF, in a triple-zeta basis with diffuse functions (quadruple zeta for CCSD(T)), on ωB97X-D3(BJ) structures, with a shared spin–orbit shift and, unless the value is vertical, zero-point energy. A member may never have been made. Each ion has the lowest form that any start reached. Other isomers weren't searched for, and may lie lower. The check that follows covers only the members that are marked as within it. On 36 measured adiabatic electron affinities of transition metals' compounds (mostly oxides and carbonyls, with only two halides), ωB97M-V is off by a mean of 0.20 eV (9.8%), which passes the limit of 12% that was set beforehand, as do its trends."], "members": [{"member": "MoCl2(CO)3", "note": "The methods disagree on the spin of MoCl2(CO)3: the triplet is lower in ωB97M-V, by up to 0.08 eV. The relaxed MoCl2(CO)3 is taken as the singlet in every method.", "ωB97M-V": 3.15, "PBE0-D3(BJ)": 3.27, "r²SCAN-D4": 3.33, "B2GP-PLYP-D3(BJ)": 3.33}, {"member": "FeCl2(CO)3", "note": "The methods disagree on the spin of FeCl2(CO)3: the triplet is lower in r²SCAN-D4, by up to 0.37 eV. The relaxed FeCl2(CO)3 is taken as the quintet in every method. The methods disagree on the spin of FeCl2(CO)3: the singlet is lower in r²SCAN-D4, by up to 0.57 eV. The relaxed FeCl2(CO)3 is taken as the quintet in every method. Its own record has more doubts.", "ωB97M-V": 2.4, "PBE0-D3(BJ)": 2.84, "B2GP-PLYP-D3(BJ)": 2.76}, {"member": "RuCl2(CO)3", "ωB97M-V": 2.76, "PBE0-D3(BJ)": 2.81, "r²SCAN-D4": 2.88, "B2GP-PLYP-D3(BJ)": 2.9}]}, {"quantity": "the peak of the total cross section for ionisation by electrons, in Å²", "methods_and_checks": ["The binary-encounter-Bethe (BEB) model, on PySCF's Hartree–Fock orbitals with its threshold moved to DFT's ionisation energy, or on G₀W₀'s levels from ωB97X-D3(BJ). Both have core potentials beyond Ne. On 1 measured peak cross section of a transition metal's compound, BEB on Hartree–Fock's levels is off by 0.30 Å² (2.0%), but that is too few to judge."], "members": [{"member": "MoCl2(CO)3", "note": "The methods disagree on the spin of MoCl2(CO)3: the triplet is lower in ωB97M-V, by up to 0.08 eV. The relaxed MoCl2(CO)3 is taken as the singlet in every method.", "BEB on Hartree–Fock's levels": 17.7, "BEB on G₀W₀'s levels": 20.8}, {"member": "FeCl2(CO)3", "note": "The methods disagree on the spin of FeCl2(CO)3: the triplet is lower in r²SCAN-D4, by up to 0.37 eV. The relaxed FeCl2(CO)3 is taken as the quintet in every method. The methods disagree on the spin of FeCl2(CO)3: the singlet is lower in r²SCAN-D4, by up to 0.57 eV. The relaxed FeCl2(CO)3 is taken as the quintet in every method.", "BEB on Hartree–Fock's levels": 16.4, "BEB on G₀W₀'s levels": 18.9}, {"member": "RuCl2(CO)3", "BEB on Hartree–Fock's levels": 17.8, "BEB on G₀W₀'s levels": 21.0}], "agreement": {"BEB on G₀W₀'s levels against BEB on Hartree–Fock's levels": {"on_each_member's_sign": {"agree": 3, "disagree": 0}, "on_each_pair's_order": {"agree": 3, "disagree": 0}, "mean_difference": 2.93, "mean_absolute_difference_as_percent_of_the_mean_size": 17.0, "mean_absolute_difference_in_changes_between_members_as_percent_of_their_mean_size": 50.0}}}, {"quantity": "the mean static electronic polarisability, in Å³", "methods_and_checks": ["ωB97M-V without its VV10 term, in PySCF, with all electrons in x2c-TZVPPall and diffuse functions. The polarisability is the electronic part alone, from the dipole in small static fields. The check that follows covers only the members that are marked as within it. On 16 measured polarisabilities (of hydrides, halides, three metallocenes and OsO4), ωB97M-V is off by a mean of 0.31 Å³ (3.6%), which passes the limit of 6% that was set beforehand, as do its trends."], "members": [{"member": "MoCl2(CO)3", "note": "The methods disagree on the spin of MoCl2(CO)3: the triplet is lower in ωB97M-V, by up to 0.08 eV. The relaxed MoCl2(CO)3 is taken as the singlet in every method.", "ωB97M-V": 17.5}, {"member": "FeCl2(CO)3", "note": "The methods disagree on the spin of FeCl2(CO)3: the triplet is lower in r²SCAN-D4, by up to 0.37 eV. The relaxed FeCl2(CO)3 is taken as the quintet in every method. The methods disagree on the spin of FeCl2(CO)3: the singlet is lower in r²SCAN-D4, by up to 0.57 eV. The relaxed FeCl2(CO)3 is taken as the quintet in every method.", "ωB97M-V": 14.6}, {"member": "RuCl2(CO)3", "ωB97M-V": 16.4}]}]}